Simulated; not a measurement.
{"material": "amorphous Si₅₀La₂₁Ti₁₉Al₁₀ oxide", "nominal_atomic_percent": {"Al": 3.51, "La": 7.38, "O": 64.85, "Si": 17.57, "Ti": 6.68}, "how_its_cells_were_made": "The learned potential PET-MAD-S 1.6 cooled 6 melts of about 100 atoms (starting temperature 3800 to 4300 K) at 84 to 95 K/ps, with its pressure corrected to DFT's, to 45% of their starting temperature, and then to 300 K in a few ps. VASP, in r²SCAN+rVV10 without spin, then relaxed each glass's atoms and volume at 0 K. Springs kept the hot anions from pairing. So fast a quench leaves more disorder than a real glass has, and the composition may really crystallise or unmix.", "cell": "Number 4 of 6. One cell's values scatter about the glass's.", "atoms_in_the_cell": {"Al": 4, "La": 8, "O": 66, "Si": 17, "Ti": 7}, "structure": {"method": "A learned potential's quench, last relaxed in r²SCAN+rVV10 by our DFT code.", "cubic_cell_side_angstrom": 11.015, "positions_angstrom": {"Al": [[1.98, 9.75, 0.12], [5.89, 6.07, 4.01], [8.65, 1.15, 2.38], [2.19, 5.87, 7.25]], "La": [[4.08, 6.4, 10.08], [10.89, 5.05, 11.0], [5.26, 8.18, 6.7], [5.75, 10.02, 0.48], [2.37, 2.13, 0.81], [6.15, 1.49, 6.97], [5.52, 2.86, 3.1], [10.09, 1.62, 5.83]], "O": [[9.86, 4.67, 3.01], [9.94, 7.29, 9.92], [5.75, 4.92, 5.52], [8.76, 9.26, 8.56], [10.88, 7.58, 5.36], [5.12, 2.06, 0.82], [0.23, 9.91, 4.1], [8.1, 2.8, 2.27], [3.49, 2.73, 9.81], [7.88, 2.85, 5.74], [5.56, 7.6, 0.4], [6.84, 9.95, 6.83], [5.26, 0.67, 9.36], [4.97, 3.4, 7.56], [9.05, 3.95, 9.92], [2.09, 2.57, 7.64], [1.02, 3.18, 10.04], [6.77, 9.47, 4.19], [9.56, 0.91, 10.18], [5.65, 4.39, 10.24], [6.88, 7.17, 2.76], [5.95, 0.96, 4.52], [9.07, 8.45, 3.76], [5.05, 6.11, 7.84], [10.59, 6.99, 1.27], [7.09, 0.25, 2.18], [8.56, 0.58, 4.09], [2.76, 9.16, 4.09], [7.11, 2.53, 9.16], [3.25, 7.23, 2.22], [10.44, 9.52, 0.06], [4.77, 9.19, 8.8], [0.28, 8.64, 8.14], [4.71, 7.49, 4.36], [1.51, 0.93, 5.8], [4.69, 9.46, 2.34], [1.44, 5.25, 3.34], [9.34, 7.03, 7.37], [7.13, 7.08, 5.22], [4.82, 5.1, 2.93], [0.54, 3.42, 1.62], [2.83, 4.98, 0.7], [2.34, 10.14, 8.55], [9.45, 5.22, 5.51], [1.6, 9.41, 1.77], [2.01, 8.21, 10.19], [10.14, 2.7, 7.77], [3.86, 0.48, 7.41], [7.54, 4.84, 7.6], [0.52, 2.92, 4.23], [7.29, 4.72, 3.72], [9.49, 9.82, 6.05], [8.02, 5.21, 1.21], [2.44, 5.0, 8.8], [3.53, 10.56, 10.7], [8.52, 0.72, 7.55], [2.03, 0.56, 3.08], [3.3, 5.13, 6.18], [1.07, 0.31, 10.94], [3.61, 2.13, 5.43], [7.4, 6.37, 9.98], [0.53, 5.64, 7.0], [8.26, 8.35, 0.71], [3.1, 3.0, 2.95], [10.09, 0.61, 1.68], [2.64, 7.53, 7.71]], "Si": [[7.02, 11.01, 3.83], [3.95, 10.61, 8.98], [10.5, 0.13, 0.21], [2.77, 1.46, 6.69], [2.22, 3.39, 9.01], [0.35, 4.1, 3.08], [9.85, 8.06, 0.39], [9.83, 8.05, 8.5], [1.82, 8.62, 8.6], [1.63, 9.98, 3.25], [8.37, 10.14, 7.25], [7.53, 8.04, 3.97], [8.36, 4.39, 2.54], [10.2, 8.93, 4.83], [3.91, 8.35, 3.21], [4.75, 4.82, 6.84], [10.32, 6.33, 6.27]], "Ti": [[9.04, 2.23, 9.03], [2.2, 2.0, 4.19], [7.37, 4.66, 9.38], [7.74, 4.61, 5.81], [5.34, 2.53, 10.11], [7.17, 6.87, 0.73], [3.04, 5.43, 2.4]]}}, "density": {"method": "The volume that VASP's r²SCAN+rVV10 gave after the learned potential's quench.", "known_error": "It was 4% from the measured density (root mean square) in 45 oxide glasses and dense films.", "g_per_cm3": 3.84}, "thermal_conductivity": {"method": "Calculated by the harmonic theory of Allen and Feldman, in r²SCAN+rVV10 without spin, by our plane-wave PAW DFT code. That relaxed the cell's atoms again at its volume, to 0.003 eV/Å, and found its force constants by perturbation theory, at 500 eV and Γ. They were interpolated to 4×4×4 wavevectors, with the long-ranged forces of the Born charges. A mode's diffusivity sums its couplings to the others by the heat flux, and we gave that sum's delta function a Gaussian's standard deviation of 1.3 meV, which is four spacings of the lower half of the modes. The modes have Bose–Einstein statistics, and the structure is frozen at every temperature. Anharmonicity, the long free paths of sound waves, any electrons' heat and a film's interfaces are left out.", "known_error": "It usually reads low, and it failed its check on films. For about 55 bulk oxide glasses at room temperature, it gave a median 0.8 of the measured value, and 0.65 to 1.1 for eight in ten. About a quarter of those were measured as diffusivities, which we multiplied by our own heat capacities. For 19 oxide and nitride films the median was 0.8 too, but that range was 0.5 to 1.6, and it predicted the changes between one laboratory's films no better than assuming none. In–Zn and In–Ga–Zn oxides read 0.45 to 0.75, and no oxide of Hf or Zr could be checked. Other temperatures are nearly unchecked, and the cold values can be much lower still, as Si₃N₄'s was at 100 K.", "cautions": ["Some of these results are doubtful; see the notes after them."], "at_300_k_w_per_m_k": 0.792, "along_x_y_and_z_at_300_k_w_per_m_k": [0.799, 0.839, 0.737], "by_temperature_w_per_m_k": {"100 K": 0.396, "150 K": 0.547, "200 K": 0.655, "250 K": 0.734, "300 K": 0.792, "400 K": 0.869, "500 K": 0.915, "600 K": 0.945}, "notes_on_the_results": {"cautions": ["In this cell, some interpolated modes away from Γ are imaginary, and are left out."]}}, "dielectric_response": {"method": "Perturbation theory in r²SCAN+rVV10 by our DFT code, on a shifted 2×2×2 mesh, with the ions' part from the harmonic modes at Γ. One soft mode can dominate that part in a cell.", "known_error": "These weren't themselves checked against measurements. In 356 oxide cells both constants were a median 2% above those of a method in VASP, whose static constant erred by about 25% against measured oxides. That one was 1.6 to 1.8 times too high for five of nine films with much La or Zr, and only 0.4 to 0.6 of the four highest measured constants, those of Nb₂O₅, SrTa₂O₆, LaLuO₃ and a bismuth borate.", "electronic_dielectric_constant": 3.25, "static_dielectric_constant": 20.1, "mean_born_charges_e": {"Al": 2.85, "La": 4.06, "O": -2.0, "Si": 3.43, "Ti": 4.27}}, "run_times": ["r²SCAN+rVV10 relaxation, perturbation theory with a field and Allen–Feldman sums in our DFT code (102 atoms): 553 s on 16 vCPUs (AMD EPYC)."]}